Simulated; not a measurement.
{"formula": "SrFeGaP", "space_group": "P4/nmm", "property": "Bader charges", "method": {"name": "r²SCAN, with Bader's analysis of the density", "program": "our DFT code", "known_error": "In our tests on over 100 crystals, our DFT code's and VASP's mean charges of an element differed by 0.01 e in the median, and by about 0.3 e at most, in perchlorates, where our DFT code's match a calculation with all the electrons."}, "notes": ["A Bader charge is not an oxidation state: in a salt it's usually smaller, and in an alloy it also counts how the atoms share the space.", "Our own script averages the atoms' charges, and gives any maximum of the density on a bond between two like atoms of a non-metal or metalloid to those atoms.", "Electrons between the atoms, as in an electride, count as an atom's unless the density has a maximum there.", "The remaining notes are on the crystal's structure and ground state.", "r²SCAN puts the magnetic metals Cr, Fe and Co too low in energy beside many of their compounds, so one that has been made can seem unstable, most of all where that element is among its competing phases.", "In square sheets of Fe in tetrahedra, r²SCAN gives moments that are too large, and often a gap. Real crystals with such sheets are mostly metals, with smaller moments or, as in FeSe and LiFeAs, no magnetic order.", "r²SCAN can give a metal moments that are too large, or that the real one lacks, and can choose the wrong order."], "caution": "The crystal's structure or ground state is in some doubt; see the notes after the results.", "values": {"mean_charges_e": {"Sr": 1.36, "Fe": 0.46, "Ga": -0.48, "P": -1.34}, "mean_basin_volumes_Å3": {"Sr": 20.0, "Fe": 11.8, "Ga": 27.9, "P": 24.5}}, "structure": {"origin_choice": 2, "cell": {"a": 3.829, "c": 11.489}, "sites": [["Sr", "2c", 0.25, 0.25, 0.2474], ["Fe", "2a", 0.75, 0.25, 0], ["Ga", "2b", 0.75, 0.25, 0.5], ["P", "2c", 0.25, 0.25, 0.8877]], "relaxed_in": "r²SCAN", "starting_structure": "a calculated one from the Alexandria database"}, "ground_state": {"method": "r²SCAN", "program": "our DFT code", "energy_above_hull_meV_per_atom": 146, "magnetic_order": "antiferromagnetic"}, "notes_on_the_results": {"notes": ["The remaining notes are on the crystal's structure and ground state.", "In its magnetic order, a distortion strains the crystal by up to 0.9%, which is averaged out in the structure that is given."]}, "run_times": {"this_property": ["Our DFT code, r²SCAN single point with Bader charges (16 atoms, 243 k-points, spin-polarised): 30 s on 16 vCPUs (AMD EPYC)."]}}